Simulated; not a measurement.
{"formula": "Ba7Ru4O15Cl2", "space_group": "R-3m", "property": "Bader charges", "method": {"name": "r²SCAN, with Bader's analysis of the density", "program": "our DFT code", "known_error": "In our tests on over 100 crystals, our DFT code's and VASP's mean charges of an element differed by 0.01 e in the median, and by about 0.3 e at most, in perchlorates, where our DFT code's match a calculation with all the electrons."}, "notes": ["Sites are numbered by element in the order of the structure's list, and are given only where an element's atoms differ by 0.05 e or more.", "A Bader charge is not an oxidation state: in a salt it's usually smaller, and in an alloy it also counts how the atoms share the space.", "Our own script averages the atoms' charges, and gives any maximum of the density on a bond between two like atoms of a non-metal or metalloid to those atoms.", "Electrons between the atoms, as in an electride, count as an atom's unless the density has a maximum there.", "The remaining notes are on the crystal's structure and ground state.", "Without a U, r²SCAN can turn an insulating oxide or halide with moments into a metal.", "r²SCAN can give a metal moments that are too large, or that the real one lacks, and can choose the wrong order."], "caution": "The crystal's structure or ground state is in some doubt; see the notes after the results.", "values": {"mean_charges_e": {"Ba": 1.61, "Ru": 1.9, "O": -1.15, "Cl": -0.84}, "charges_of_unlike_sites_e": {"Ru1": 1.79, "Ru2": 2.01}, "mean_basin_volumes_Å3": {"Ba": 23.8, "Ru": 10.1, "O": 13.2, "Cl": 37.5}}, "structure": {"cell": {"a": 5.807, "c": 51.894}, "sites": [["Ba", "3a", 0, 0, 0], ["Ba", "6c", 0, 0, 0.0833], ["Ba", "6c", 0, 0, 0.2064], ["Ba", "6c", 0, 0, 0.2866], ["Ru", "6c", 0, 0, 0.3539], ["Ru", "6c", 0, 0, 0.4061], ["O", "9e", 0.5, 0, 0], ["O", "18h", 0.1515, 0.8485, 0.6212], ["O", "18h", 0.1604, 0.8396, 0.4245], ["Cl", "6c", 0, 0, 0.1441]], "relaxed_in": "r²SCAN", "starting_structure": "a measured one from the Crystallography Open Database"}, "ground_state": {"method": "r²SCAN", "program": "our DFT code", "energy_above_hull_meV_per_atom": 0, "magnetic_order": "ferrimagnetic", "kind_of_order_is_decided_in_this_method": false}, "notes_on_the_results": {"notes": ["The basins leave out 5% of the cell, where the density is under 0.001 electrons per bohr³.", "The remaining notes are on the crystal's structure and ground state.", "The magnetic order is undecided, since the lowest states are too close to rank with confidence.", "The Ru ions lie on a symmetry axis and, by a rough count from the net moment, may have their d level partly filled, and no run started from a Jahn–Teller distortion that alternates from ion to ion. So r²SCAN could have missed a gap that needs such a distortion, or an order of the orbitals or charges.", "The ground state leaves out spin–orbit coupling, which is strong on Ru, and can change or remove the moments, and with them the order and any gap."]}, "run_times": {"this_property": ["Our DFT code, r²SCAN single point with Bader charges (28 atoms, 200 k-points, spin-polarised): 60 s on 16 vCPUs (AMD EPYC)."]}}